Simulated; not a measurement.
{"formula": "AgI", "space_group": "F-43m", "property": "refractive index and optical absorption", "method": {"name": "r²SCAN+rVV10 by independent particles, moved to HSE06's gap, without excitons, local fields, phonons or spin–orbit coupling", "program": "dft", "known_error": "In our tests on 54 crystals with direct gaps over 1.2 eV, it missed the refractive index measured below the gap by 3% on average, while Abbe numbers were about a quarter too high, and absorption near the edge was often only half the measured."}, "notes": ["The onsets share the error of HSE06's gap. In our tests on 80 compounds of Cu or Ag, HSE06 missed the measured gap by 0.35 eV on average, and was usually too narrow.", "The remaining notes are on the crystal's structure and ground state.", "A real form can lie above another if it is made at high pressure or temperature. DFT can also misrank two forms, as r²SCAN puts rutile above anatase, and hcp Co above bcc.", "r²SCAN+rVV10 puts Cu's and Ag's filled d levels too high, so such a compound's gap is typically 1 to 2 eV too narrow, and can close.", "With spin–orbit coupling a gap in r²SCAN+rVV10 is usually too narrow, so it needn't be nearer the real one than the gap without."], "caution": "Some of these results are doubtful; see the notes after them.", "structure": {"cell": {"a": 6.518}, "sites": [["Ag", "4a", 0, 0, 0], ["I", "4c", 0.25, 0.25, 0.25]], "relaxed_in": "r²SCAN+rVV10", "starting_structure": "a measured one from the Crystallography Open Database"}, "values": {"refractive_index_at_long_wavelengths": 2.15, "electronic_permittivity": 4.61, "refractive_index_at_589_nm": 2.27, "abbe_number": null, "onset_of_direct_absorption_at_1_per_μm_eV": 2.52, "onset_above_band_gap_eV": 0.02, "onset_of_direct_absorption_at_10_per_μm_eV": 3.85, "direct_absorption_at_589_nm_per_μm": 0, "efficiency_of_an_ideal_solar_cell_0.5_μm_thick_by_direct_absorption_percent": 11.9}, "measured": ["Measured: electronic permittivity 4.9 (zincblende).", "Measured: electronic permittivity 4.72 (zinc blende).", "Measured: refractive index 2.22 (sphalerite, at 589 nm)."], "ground_state": {"method": "r²SCAN+rVV10", "program": "dft", "energy_above_hull_meV_per_atom": 22, "magnetic_order": "none"}, "notes_on_the_results": {"notes": ["Every transition is moved up by 0.75 eV, which makes the least direct gap 2.50 eV, as in HSE06. That is also its band gap.", "The transition across r²SCAN+rVV10's least direct gap, at Γ, is allowed: its Kane energy 2|p|²/m is 5.87 eV, as a mean over polarisations. That is summed over the 3 transitions within about 0.03 eV of the lowest.", "Up to 9 eV, the mean ε₂, smoothed, has peaks of 3.5 at 4.8 eV, 9.2 at 6.5 eV and 8.1 at 7.6 eV.", "The index rises by 0.1814 from 656 to 486 nm, for an Abbe number of 7.0, which doesn't count, since the crystal absorbs at or near those wavelengths.", "Sunlight (AM1.5G) offers 6.3 mA/cm² above the band gap of 2.50 eV, of which a film 500 nm thick on a mirror, with no reflection at its front, absorbs 5.9. With only the radiative loss of a perfect absorber with that gap, a film's efficiency would be 11.9%.", "Spin–orbit coupling, which is left out, narrows the least direct gap by 0.28 eV, and may move the onsets by as much.", "The remaining notes are on the crystal's structure and ground state.", "The crystal lies 22 meV per atom above another structure of this formula, one from the Materials Project in space group P6_3mc."]}, "run_times": {"this_property": ["HSE06 single point (2 atoms, 5×5×5 k-mesh): 6 s on 16 vCPUs (AMD EPYC).", "r²SCAN+rVV10 single point with independent-particle optics, 2 runs (2 atoms, 6×6×6 k-mesh): 5 s (1 k-point for the optics, 5 empty bands) and 8 s (13 empty bands) on 4 vCPUs (AMD EPYC).", "Together these used 2.5 vCPU-minutes."]}}